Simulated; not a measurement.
{"formula": "C10H15CuN3O4", "space_group": "P-1", "property": "effective masses", "method": {"name": "r²SCAN+rVV10 without spin–orbit coupling or phonons, as the bare bands' conductivity masses, averaged over each edge's carriers at 300 K", "program": "The DFT code and BoltzTraP2 26.3.1"}, "notes": ["A carrier's mass is the harmonic mean over directions.", "The distance to the next band is the least at one k-point, among the states within 0.1 eV of the edge.", "The moments are held in their order, which a real crystal may have lost at 300 K. Another order, even of nearly the same energy, can halve or double a heavy mass.", "Values are capped at 50 mₑ. A heavier mass is only rough, and the interpolation's noise can make it far too light.", "Coordinates of k are in the reciprocal axes of the conventional cell.", "The remaining notes are on the crystal's structure and ground state.", "r²SCAN binds monovalent Cu in oxides too weakly against divalent Cu and the metal, by about 0.1 eV for each Cu atom in our test against measurement. So it makes Cu₂O unstable against CuO and Cu, though the real one is stable.", "Without a U, the gap in r²SCAN+rVV10 of a compound with moments on an open d shell can be several times too narrow.", "r²SCAN+rVV10 can choose the wrong magnetic order, or give one to a crystal that really has none."], "caution": "Some of these results are doubtful; see the notes after them.", "structure": {"cell": {"a": 7.518, "b": 8.275, "c": 9.846, "alpha": 98.32, "beta": 94.02, "gamma": 101.9}, "sites": [["N", "2i", 0.112, 0.201, 0.109], ["N", "2i", 0.3108, 0.2312, 0.3051], ["N", "2i", 0.3961, 0.3729, 0.115], ["H", "2i", 0.0191, 0.1346, 0.1617], ["H", "2i", 0.0372, 0.5276, 0.2254], ["H", "2i", 0.0992, 0.3974, 0.0014], ["H", "2i", 0.0813, 0.2032, 0.8947], ["H", "2i", 0.0961, 0.4756, 0.388], ["H", "2i", 0.2242, 0.7158, 0.0959], ["H", "2i", 0.224, 0.9059, 0.0354], ["H", "2i", 0.2075, 0.7198, 0.9162], ["H", "2i", 0.2658, 0.5941, 0.2997], ["H", "2i", 0.2703, 0.516, 0.6206], ["H", "2i", 0.3537, 0.4666, 0.8633], ["H", "2i", 0.4108, 0.9519, 0.8456], ["H", "2i", 0.4154, 0.1682, 0.8748], ["H", "2i", 0.4476, 0.9109, 0.2478], ["H", "2i", 0.498, 0.2739, 0.475], ["Cu", "2i", 0.11, 0.0825, 0.4264], ["C", "2i", 0.0402, 0.2631, -0.0094], ["C", "2i", 0.08, 0.7324, 0.389], ["C", "2i", 0.1241, 0.5719, 0.3231], ["C", "2i", 0.1663, 0.7714, 0.0146], ["C", "2i", 0.2774, 0.2698, 0.1774], ["C", "2i", 0.267, 0.0389, 0.6855], ["C", "2i", 0.3987, 0.58, 0.6796], ["C", "2i", 0.4225, 0.0624, 0.7958], ["C", "2i", 0.473, 0.3064, 0.3735], ["C", "2i", 0.4455, 0.552, 0.8118], ["O", "2i", 0.0349, 0.2781, 0.5229], ["O", "2i", 0.111, 0.9591, 0.7072], ["O", "2i", 0.1581, 0.8655, 0.35], ["O", "2i", 0.3002, 0.1026, 0.5789]], "relaxed_in": "r²SCAN+rVV10", "starting_structure": "a measured one from the Crystallography Open Database"}, "values": {"electron_mass_mₑ": "over 50", "electron_masses_by_direction_mₑ": {"at 18° from [1−10]": "over 50", "at 12° from [110]": "over 50", "normal to the ab plane": "over 50"}, "electron_density_of_states_mass_mₑ": 15, "effective_density_of_conduction_states_at_300_K_per_cm3": 1.5e+21, "conduction_bottom_at": "zone-boundary point k = (0.5, 0, −0.5)", "distance_to_the_next_conduction_band_of_its_spin_eV": 1.51, "hole_mass_mₑ": 40, "hole_masses_by_direction_mₑ": {"at 5° from [11−1]": 16, "at 19° from [1−10]": "over 50", "at 18° from [111]": "over 50"}, "hole_density_of_states_mass_mₑ": 16, "effective_density_of_valence_states_at_300_K_per_cm3": 1.6e+21, "valence_top_at": "zone-boundary point k = (0.5, −0.5, 0.5)", "distance_to_the_next_valence_band_of_its_spin_eV": 0.2}, "ground_state": {"method": "r²SCAN+rVV10", "program": "dft", "energy_above_hull_meV_per_atom": 162, "magnetic_order": "antiferromagnetic"}, "notes_on_the_results": {"notes": ["Electrons, whose edge lies at the zone-boundary point k = (0.5, 0, −0.5): 55 mₑ at 18° from [1−10], 96 at 12° from [110] and 890 normal to the ab plane, with a harmonic mean of 100. Their density-of-states mass, with all bands and valleys, is 15.1 mₑ. At the edge's own wavevector, the next band of its spin lies 1.64 eV higher. Among the states within 0.1 eV of the edge, that vertical distance falls to about 1.51 eV.", "Holes, whose edge lies at the zone-boundary point k = (0.5, −0.5, 0.5): 15.7 mₑ at 5° from [11−1], 100 at 19° from [1−10] and 440 at 18° from [111], with a harmonic mean of 39.6. Their density-of-states mass, with all bands and valleys, is 15.7 mₑ. At the edge's own wavevector, the next band of its spin lies 0.33 eV lower. Among the states within 0.1 eV of the edge, that vertical distance falls to about 0.20 eV.", "HSE06 puts the valence top at Γ, so the holes' masses may differ from these.", "The gap of these bands, 1.55 eV, is well under HSE06's, 3.34, but HSE06 can overstate the gaps of such compounds, so either may be the nearer.", "The remaining notes are on the crystal's structure and ground state.", "Its volume ends 10% smaller than in the measured structure from which it began. The calculation leaves out thermal and zero-point expansion."], "on_the_method": {"known_error": "We have no test on magnets or on crystals of molecules or on bands as narrow as its electrons' and holes', whose masses depend strongly on the functional, and whose real carriers often hop as small polarons."}}, "run_times": {"this_property": ["r²SCAN+rVV10 single point with band energies, 5 runs (66 atoms, 75 k-points, spin-polarised): from 81 s (bands at 1 k-point) to 6.8 min (bands at 320 k-points) on 16 vCPUs, summing to 17 min.", "BoltzTraP2, band interpolation and Boltzmann transport (66 atoms, 10 bands, 106 irreducible k-points): 4 s on 4 vCPUs (AMD EPYC).", "Together these used 4.5 vCPU-hours."]}}